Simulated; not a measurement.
{"formula": "CuMg3Sn2S8", "space_group": "Imm2", "property": "magnetic moments under pressure", "method": {"name": "r²SCAN, from cells of slightly less and more volume with the shape and atoms relaxed, at 0 K", "program": "dft", "known_error": "In our tests of r²SCAN on three strongly magnetic metals, the net moment's fall with pressure was within 12% of the measured one in two of them, but three times too small in YFe₂, and in 29 crystals whose d ln m/d ln V was 1 or more, another meta-GGA found no magnetic order in half, and typically differed by a factor of two in the rest."}, "notes": ["The values leave out spin–orbit coupling.", "The remaining notes are on the crystal's structure and ground state.", "r²SCAN can give a metal moments that are too large, or that the real one lacks, and can choose the wrong order."], "structure": {"cell": {"a": 7.375, "b": 7.531, "c": 10.474}, "sites": [["Cu", "2a", 0, 0, 0], ["Mg", "2b", 0, 0.5, 0.2823], ["Mg", "4c", 0.2503, 0, 0.3897], ["Sn", "4d", 0, 0.2502, 0.6402], ["S", "4c", 0.24, 0, 0.6346], ["S", "4c", 0.2524, 0, 0.1409], ["S", "4d", 0, 0.23, 0.4017], ["S", "4d", 0, 0.2585, 0.8821]], "relaxed_in": "r²SCAN", "starting_structure": "a calculated one from the Materials Project"}, "values": {"log_moment_slope_with_log_volume": 0.39, "hydrostatic_bulk_modulus_GPa": 69.1}, "ground_state": {"method": "r²SCAN", "program": "dft", "energy_above_hull_meV_per_atom": 64, "magnetic_order": "ferromagnetic"}, "notes_on_the_results": {"notes": ["With 2% less and more volume (steps of 0.02 in ln V), and the shape and atoms relaxed, in the same magnetic order, the pressure changes by +1.45 and −1.32 GPa, which is a bulk modulus of 69.1 GPa. Each 1% of volume changes a by 0.42%, b by 0.23% and c by 0.35%.", "The integral of the spin density's size, which is 0.07 μB per atom, changes by −0.96% when squeezed and by +0.59% when stretched, so d ln m/d ln V is 0.39. The net moment changes by −0.009 and +0.005 μB per formula unit.", "The remaining notes are on the crystal's structure and ground state.", "The ground state's Fermi level lies about 0.3 eV below a gap of about 0.6 eV, with 1 hole between them for every 14 atoms."]}, "run_times": {"this_property": ["r²SCAN relaxation in a fixed cell, 8 runs (14 atoms, 300 k-points, spin-polarised): from 29 s (3 steps) to 2.5 min (4 steps) on 16 vCPUs, summing to 11 min."]}}